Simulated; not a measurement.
{"series": "SiH3N(CH3)2* → N(CH3)2* + SiH3* on δ-Ni₂Si(100)", "what_changes": "the layer that covers the face", "about": "These values are gathered from the members' own records, and the series may have further members that aren't given here. A pair of members is compared in the methods that have both. The methods disagree on it if two put it in opposite orders, each by more than any stated margin, and it's otherwise too close to tell if one is within that margin. Signs are counted likewise. A percentage is null where the mean size is within the margin. Agreement between methods doesn't show that they're right.", "quantities": [{"quantity": "the top above the free molecule, in eV", "methods_and_checks": ["Plane-wave PAW DFT. rev-vdW-DF2 made the structures and vibrations, from starts that learned potentials proposed, and r²SCAN+rVV10, optB88-vdW and RPBE are single points on those structures. optB88-vdW is close kin to rev-vdW-DF2, so their agreement shows little. RPBE has no dispersion, so it binds large fragments too weakly, to the slab and to each other. A star marks what is adsorbed. Energies are electronic, with no zero-point energy unless they say so. PET-MAD ran with D3 dispersion. A covered cell keeps its whole layer, and no barrier to getting through that is counted. Against 15 barriers of small molecules on Ru, Rh, Ir and NiAl, derived from measurements (three are those of functionals that match molecular beams, one of them RPBE), the mean absolute error was 0.41 eV (46% of the mean size) in rev-vdW-DF2, 0.50 (55%) in r²SCAN+rVV10, 0.35 (39%) in optB88-vdW and 0.16 (18%) in RPBE. On average rev-vdW-DF2 put the 7 from the gas 0.56 eV (77%) too low, the 5 splittings on the surface 0.29 eV (31%) too low and the 3 recombinations 0.28 eV (22%) too high. In rev-vdW-DF2, 29 differences between them of over 0.2 eV (0.87 on average) were 58% off, and 86% had the right sign. So rev-vdW-DF2 missed our pass mark (0.2 eV and 25%, with differences under 50% off and 85% right in sign). RPBE met it. Trends between faces are barely tested. No measured case had a halogen, a precursor or a large ligand, or was on Mo or a silicide. That check is of clean faces. Among spectators only two values were checked, water's binding among O on Ru and CO's barrier to burning among O on Rh (with 0.44 of a layer, against the measured 0.5), and the mean absolute error was 0.18 eV (20% of the mean size) in rev-vdW-DF2, 0.33 (37%) in r²SCAN+rVV10, 0.18 (21%) in optB88-vdW and 0.27 (30%) in RPBE. These are too few for a pass."], "members": [{"member": "none", "rev-vdW-DF2": -1.37, "r²SCAN+rVV10": -1.62, "optB88-vdW": -1.27, "RPBE": -0.09}, {"member": "CH2CHCH2*, 3 in the cell, or 2.9 a nm²", "note": "Its own record lists doubts. ", "rev-vdW-DF2": -0.41, "r²SCAN+rVV10": -0.67, "optB88-vdW": -0.29, "RPBE": 1.65}, {"member": "PF3*, 3 in the cell, or 2.9 a nm²", "note": "Its own record lists doubts.", "rev-vdW-DF2": -1.22, "r²SCAN+rVV10": -1.44, "optB88-vdW": -1.21, "RPBE": 0.46}, {"member": "N(CH3)2*, 4 in the cell, or 3.8 a nm²", "note": "Its own record lists doubts. ", "rev-vdW-DF2": 0.63, "r²SCAN+rVV10": 0.0, "optB88-vdW": 0.63, "RPBE": 2.64}, {"member": "CO*, 6 in the cell, or 5.7 a nm²", "note": "On the lowest proposed path DFT couldn't converge this step's saddle, so the barrier is only an estimate, which may be too high or too low. Its own record lists doubts. ", "rev-vdW-DF2": -0.77, "r²SCAN+rVV10": -1.06, "optB88-vdW": -0.73, "RPBE": 1.12}, {"member": "Cl*, 6 in the cell, or 5.7 a nm²", "note": "Its own record lists doubts. ", "rev-vdW-DF2": -1.0, "r²SCAN+rVV10": -1.33, "optB88-vdW": -0.97, "RPBE": 0.89}, {"member": "Si*, 14 in the cell, or 13.4 a nm²", "note": "Its own record lists doubts.", "rev-vdW-DF2": -0.48, "r²SCAN+rVV10": -0.76, "optB88-vdW": -0.4, "RPBE": 0.64}, {"member": "Ni*, 24 in the cell, or 22.9 a nm²", "note": "Its own record lists doubts.", "rev-vdW-DF2": -0.87, "r²SCAN+rVV10": -0.82, "optB88-vdW": -0.73, "RPBE": 0.39}], "agreement": {"margin": 0.05, "all methods but RPBE": {"on_each_member's_sign": {"agree": 7, "disagree": 0, "too_close_to_tell": 1}, "on_each_pair's_order": {"agree": 27, "disagree": 1}}, "all methods": {"on_each_member's_sign": {"agree": 1, "disagree": 6, "too_close_to_tell": 1}, "on_each_pair's_order": {"agree": 23, "disagree": 5}}, "r²SCAN+rVV10 against rev-vdW-DF2": {"on_each_member's_sign": {"agree": 7, "disagree": 0, "too_close_to_tell": 1}, "on_each_pair's_order": {"agree": 27, "disagree": 1}, "mean_difference": -0.276, "mean_absolute_difference_as_percent_of_the_mean_size": 34.2, "mean_absolute_difference_in_changes_between_members_as_percent_of_their_mean_size": 27.7}, "optB88-vdW against rev-vdW-DF2": {"on_each_member's_sign": {"agree": 8, "disagree": 0}, "on_each_pair's_order": {"agree": 27, "disagree": 0, "too_close_to_tell": 1}, "mean_difference": 0.065, "mean_absolute_difference_as_percent_of_the_mean_size": 7.7, "mean_absolute_difference_in_changes_between_members_as_percent_of_their_mean_size": 9.0}, "RPBE against rev-vdW-DF2": {"on_each_member's_sign": {"agree": 2, "disagree": 6}, "on_each_pair's_order": {"agree": 24, "disagree": 4}, "mean_difference": 1.65, "mean_absolute_difference_as_percent_of_the_mean_size": 195.4, "mean_absolute_difference_in_changes_between_members_as_percent_of_their_mean_size": 62.8}}}]}